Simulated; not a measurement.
{"formula": "Mg3Ni4In", "space_group": "P4/mmm", "property": "electric field gradients and quadrupole couplings", "method": {"name": "r²SCAN", "program": "our DFT code", "known_error": "In our tests on 74 crystals, none a known magnet or with a U, 83 quadrupole couplings lay typically 10% from the measured ones, but small ones can be far off, and in four salts with nearly degenerate d orbitals Fe's Mössbauer splittings were mostly 1.6 to 3 times too large."}, "notes": ["The gradients are for atoms at rest. Vzz is the tensor's principal value of largest size. A coupling is the size of eQVzz/h, for the isotope's tabulated quadrupole moment Q (Stone, IAEA, INDC(NDS)-0833, 2021). A site's number counts its element's sites in the structure's order.", "Spin–orbit coupling is left out, which can move the gradients at and beside In. In our tests it moved some heavy elements' by next to nothing, and Bi's in Bi₂Se₃ by over half.", "The gradient at Ni is less sure than the known error says. In our repeats of gradients over 0.3 × 10²¹ V/m² that passed our other checks, our DFT code's and VASP's sizes differed by over a quarter at 17 of 48 sites of Ni and 12 of 44 of Ir, against 4% of all others.", "The gradients are those of the magnetic state, whose order, uneven filling of the orbitals or slight distortion can give a site a gradient or an asymmetry that the structure's symmetry forbids. Where it makes a site's atoms differ, the largest is given. An NQR line leaves out the hyperfine field of that order, which would split it."], "caution": "Some of these results are doubtful; see the notes after them.", "structure": {"cell": {"a": 4.293, "c": 6.104}, "sites": [["Mg", "1a", 0, 0, 0], ["Mg", "1b", 0, 0, 0.5], ["Mg", "1c", 0.5, 0.5, 0], ["Ni", "4i", 0, 0.5, 0.2475], ["In", "1d", 0.5, 0.5, 0.5]], "relaxed_in": "r²SCAN", "starting_structure": "a calculated one from the Alexandria database"}, "values": {"sites": {"Mg1": {"Vzz_1e21_V_per_m2": -0.01}, "Mg2": {"Vzz_1e21_V_per_m2": -0.39, "asymmetry": 0.0, "isotope": "25Mg", "quadrupole_coupling_size_MHz": 1.86, "highest_NQR_line_MHz": 0.559}, "Mg3": {"Vzz_1e21_V_per_m2": 0.44, "asymmetry": 0.0, "isotope": "25Mg", "quadrupole_coupling_size_MHz": 2.13, "highest_NQR_line_MHz": 0.64}, "Ni": {"Vzz_1e21_V_per_m2": 0.41, "asymmetry": 0.1, "isotope": "61Ni", "quadrupole_coupling_size_MHz": 1.59, "highest_NQR_line_MHz": 0.795}, "In": {"Vzz_1e21_V_per_m2": 0.58, "asymmetry": 0.0, "Vzz_axis": "along c", "isotope": "115In", "quadrupole_coupling_size_MHz": 10.9, "highest_NQR_line_MHz": 1.82}}}, "ground_state": {"method": "r²SCAN", "program": "our DFT code", "energy_above_hull_meV_per_atom": 46, "magnetic_order": "ferromagnetic", "kind_of_order_is_decided_in_this_method": false}, "notes_on_the_results": {"notes": ["By Löwdin's projections, In's p orbital along the axis of Vzz holds 1.05 electrons, and the two across it 1.06 each on average. These counts move charge from anions to cations, so they compare only between sites with like neighbours, and to about 0.03 electron. In our tests an imbalance of under 0.2 electron followed the gradient poorly.", "At Mg1, Mg2, Mg3 and Ni, a coarser mesh of k-points may change the gradient by up to a quarter, or by 0.04 × 10²¹ V/m² where it is small.", "At Mg1 the asymmetry comes out as 0.00, and 25Mg's coupling and highest NQR line as 0.031 and 0.009 MHz. Only Vzz is given as a value, and it shows only that the gradient is near zero, since in a metal so small a one may be mostly the k-mesh's noise.", "The remaining notes are on the crystal's structure and ground state.", "The magnetic order is undecided, since the lowest states are too close to rank with confidence. DFT often gives a metal weak moments that the real one lacks, so this one's may not be real."]}, "run_times": {"this_property": ["Our DFT code, r²SCAN single point with electric field gradients, 2 runs (8 atoms, spin-polarised): 33 s (1,694 k-points) and 65 s (3,528 k-points) on 16 vCPUs (AMD EPYC).", "Our DFT code, r²SCAN single point (8 atoms, 768 k-points, spin-polarised): 83 s on 4 vCPUs (AMD EPYC).", "Together these used 32 vCPU-minutes."]}}